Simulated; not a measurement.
{"formula": "La2VPt3Si4", "space_group": "P-4m2", "property": "relaxed structure and formation energy", "method": {"name": "r²SCAN", "program": "dft", "known_error": "On magnetic metals in our tests, it missed measured formation enthalpies by 0.08 eV per atom and volumes by 2% on average. Its competing phases and elements may have used any of our builds. Put on one zero, their energies agreed within 0.13 meV per atom in nine of ten, but about one magnetic run in fifty ended in another state."}, "notes": ["A learned potential took the relaxation's first steps, and DFT finished it. No distortion of lower symmetry was looked for, except any that an order of spins or orbitals brings, so the crystal may be unstable against one.", "The values with spin–orbit coupling rest on a further run, with no atom moved and the spins started along c. All the others leave it out.", "The hull is built from a list of measured and predicted phases of these elements, in the same method. Most of those were relaxed by a learned potential and then loosely by DFT, which in a few left the potential's cell as it was.", "In our tests the cohesive energies of 22 transition metals missed by 0.4 eV per atom on average, and a compound carries its elements' errors in proportion.", "The states at the Fermi level are averaged over about 0.1 eV.", "A label such as Pt1 counts that element's sites, in the structure's order.", "Our list of phases has no other structure of this formula, so none was compared.", "r²SCAN can give a metal moments that are too large, or that the real one lacks, and can choose the wrong order."], "structure": {"cell": {"a": 4.258, "c": 10.164}, "sites": [["La", "2g", 0, 0.5, 0.2564], ["V", "1a", 0, 0, 0], ["Pt", "1b", 0.5, 0.5, 0], ["Pt", "2g", 0, 0.5, 0.6179], ["Si", "1c", 0.5, 0.5, 0.5], ["Si", "1d", 0, 0, 0.5], ["Si", "2g", 0, 0.5, 0.8664]], "relaxed_in": "r²SCAN", "before_relaxation": {"source": "a calculated one from the Alexandria database", "space_group": "P-4m2", "cell": {"a": 4.257, "c": 10.197}, "sites": [["La", "2g", 0, 0.5, 0.2559], ["V", "1a", 0, 0, 0], ["Pt", "1b", 0.5, 0.5, 0], ["Pt", "2g", 0, 0.5, 0.62], ["Si", "1c", 0.5, 0.5, 0.5], ["Si", "1d", 0, 0, 0.5], ["Si", "2g", 0, 0.5, 0.8681]]}}, "values": {"formation_energy_eV_per_atom": -1.079, "energy_above_hull_meV_per_atom": 16, "cohesive_energy_eV_per_atom": 5.9, "band_gap_eV": 0.0, "states_at_fermi_level_per_eV_per_atom": 0.22, "unenhanced_sommerfeld_coefficient_mJ_per_K2_per_mol_of_atoms": 0.52, "density_g_per_cm3": 9.25, "volume_Å3_per_atom": 18.42, "magnetic_order": "antiferromagnetic", "kind_of_order_is_decided_in_this_method": true, "net_moment_μB_per_formula_unit": 0.0, "formation_energy_with_spin_orbit_eV_per_atom": -1.075, "band_gap_with_spin_orbit_eV": 0.0, "states_at_fermi_level_with_spin_orbit_per_eV_per_atom": 0.24, "dimensions_of_bonding": 3, "is_polar": false, "nearest_neighbours_Å": {"Pt–Si": 2.44, "V–Si": 2.53, "La–Si": 3.26}, "neighbours": {"La": "8 Si (4 at 3.26 and 4 at 3.27 Å), 6 Pt (4 at 3.27 and 2 at 3.36 Å) and 2 V at 3.36 Å", "V": "4 Si at 2.53 Å, 4 Pt at 3.01 Å and 4 La at 3.36 Å", "Pt1": "4 Si at 2.53 Å, 4 V at 3.01 Å and 4 La at 3.36 Å", "Pt2": "5 Si (4 at 2.44 and 1 at 2.53 Å) and 4 La at 3.27 Å", "Si1 and Si2": "4 Pt at 2.44 Å, 4 Si at 3.01 Å and 4 La at 3.27 Å", "Si3": "2 V at 2.53 Å, 3 Pt at 2.53 Å and 4 La at 3.26 Å"}, "shortest_distances_of_other_pairs_Å": {"Pt–Pt": 3.85}, "lowest_mixture_of_other_formulas": [{"formula": "LaPt2Si2", "space_group": "P4/nmm", "share_of_atoms": 0.6, "formation_energy_eV_per_atom": -1.189, "structure_is_from": "the Materials Project"}, {"formula": "V5Si3", "space_group": "I4/mcm", "share_of_atoms": 0.16, "formation_energy_eV_per_atom": -0.622, "structure_is_from": "the Materials Project"}, {"formula": "La2PtSi3", "space_group": "P6/mmm", "share_of_atoms": 0.12, "formation_energy_eV_per_atom": -1.102, "structure_is_from": "our own calculations"}, {"formula": "LaPtSi", "space_group": "I4_1md", "share_of_atoms": 0.12, "formation_energy_eV_per_atom": -1.249, "structure_is_from": "the Materials Project"}], "energy_above_that_mixture_meV_per_atom": 16}, "notes_on_the_results": {"notes": ["The formation energy is relative to double hcp La, bcc V, fcc Pt and diamond Si.", "It has no gap, as the valence and conduction bands overlap, by at least 0.36 eV.", "With spin–orbit coupling it has no gap, as the valence and conduction bands overlap by at least 0.26 eV. Without it there is none, as they overlap by at least 0.36 eV. The two overlaps come from different k-points, so a change in them needn't all be the coupling's."]}, "run_times": {"relaxation_and_ground_state": ["The learned potential PET-OMat, first guess at the structure, which DFT may not use (10 atoms): 10 s on 4 vCPUs (AMD EPYC).", "r²SCAN single point, 4 runs (10 atoms): from 15 s (64 k-points, spin-polarised) to 26 s (324 k-points, spin-polarised, light settings) on 4 vCPUs (AMD EPYC), summing to 78 s.", "r²SCAN single point, 8 runs (spin-polarised): from 15 s (20 atoms, 128 k-points, light settings) to 45 s (40 atoms, 81 k-points, light settings) on 16 vCPUs (AMD EPYC), summing to 3.5 min.", "r²SCAN relaxation, 2 runs (spin-polarised, 5 steps): 18 s (10 atoms, 216 k-points) and 33 s (20 atoms, 100 k-points) on 16 vCPUs (AMD EPYC).", "r²SCAN single point with band energies, 4 runs (20 atoms, 243 k-points, spin-polarised): from 31 s (bands at 10 k-points) to 2.6 min (bands at 210 k-points) on 16 vCPUs (AMD EPYC), summing to 4.7 min.", "r²SCAN single point with density of states (20 atoms, 75 k-points, 600-point k-mesh for the density of states, spin-polarised): 33 s on 16 vCPUs (AMD EPYC).", "r²SCAN+SOC single point with density of states (20 atoms, 75 k-points, 600-point k-mesh for the density of states): 74 s on 16 vCPUs (AMD EPYC).", "r²SCAN+SOC single point with band energies (20 atoms, 75 k-points, bands at 10 k-points): 45 s on 16 vCPUs (AMD EPYC).", "Together these used 3.2 vCPU-hours."]}}